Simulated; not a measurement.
{"material": "amorphous SiO₂/largely crystalline HfO₂ with an oxide layer of Ba, at 10.9×10¹⁴ cations/cm²", "family": "thinner and thicker dipole layers between amorphous silica and largely crystalline hafnia", "design": {"dopant": "Ba", "codopant": null, "share": 50, "cations": 12}, "added_cations_1e14_per_cm2": {"Ba": 10.88}, "method": "Learned potentials made this structure. NEP89 quenched the two films, and PET-MAD relaxed them, and then, with every mass set to 25 u, melted the middle of the stack at 5000 K, held it at 3200 K for 4.5 ps, cooled it to 1400 K in 9 ps and then to 100 K, and relaxed it. r²SCAN at 500 eV (PAW, Γ point, dipole correction) then relaxed it for up to 12 steps, towards 0.12 eV/Å. Atoms tagged 0 stayed where the potentials put them, and those tagged 2 moved as one body. The undoped stacks' and crystalline oxides' values were calculated beforehand in the DFT code, with the same PAW files. A threshold shift is the vacuum step of a blank, which is the same stack with a layer of HfO₂, less this stack's. The blank's layer has as many cations as this one. What HSE06 adds to the blank is taken from a blank with eight. No cell was tested for whether bonds still join the silica to the hafnia.", "check_against_measurements": "At this dose the method failed its check. With La, Al and Y, mean shifts from the blank were 0.37 V off, where predicting no shift gives 0.29, though the three came out in the measured order. From the stack with no layer, which wasn't the check's zero, they were 0.20 V off. The measured values were interpolated or scaled from other doses, and the other elements and quantities are unchecked at this one. No measured shift was compared for Ba.", "limits": "There is no silicon channel, gate metal or fixed charge, and the layer was put at the interface by hand. The potentials have no explicit long-range electrostatics. PET-MAD's energies favour large dipoles more than r²SCAN's do, so it probably exaggerates differences between layers. The slab's free faces can set its gap. The melt's height is fixed by an assumed volume for each oxide, which the added thickness mostly repeats.", "note": "This is one small glass. Its step scatters from glass to glass by 0.6 to 1.2 V, depending on the layer, so only the mean of many is a prediction. A state's shares are as the DFT code divides it among the atoms, and another division would give other shares.", "zero_of_the_shifts": "The blank only adds HfO₂ to HfO₂, which should shift nothing, yet its vacuum step lies 0.41 ± 0.05 V from that of the stack with no layer, for an unknown cause. So the zero of these shifts is unsure by about that much, and those from the blank were mostly more negative than the measured ones.", "threshold_shift_of_all_cells_V": {"mean": -1.905, "standard_error": 0.092, "cells": 128, "mean_from_the_stack_with_no_layer": -1.495}, "r2SCAN": {"vacuum_step_hafnia_less_silica_eV": -1.06, "slab_gap_eV": 3.552, "highest_filled_state_shares": {"O": 0.88, "Si": 0.0, "Hf": 0.0, "Ba": 0.11}, "lowest_empty_state_shares": {"O": 0.4, "Si": 0.0, "Hf": 0.6, "Ba": 0.0}, "threshold_shift_V": 0.36, "largest_force_left_eV_per_angstrom": 0.08, "dopants": {"Ba": {"effective_coordination_number": 5.27, "oxygen_bond_angstrom": 2.681, "share_of_its_oxygens_on_Si": 0.66, "share_of_its_oxygens_on_Hf": 0.39}}, "Si_O_Si_bridges": 41, "oxygens_on_one_Si": 16, "O_O_bonds": 0}, "structure_from_the_learned_potentials": {"cell_angstrom": [10.5, 10.5, 32.0], "elements": "O O O O O O Si Si O Si Si O Si Si O O O Si O O O O O Si O Si O O O O O O Si O O Si Si Si O Si O O O O Si O O O Si O O Si Si Si O Si O O O Si O Si O O O Si O O O Si O O O Hf O Hf O O Hf O O O O O Hf Hf O O O O O O Hf O Hf O O O O Hf O O O O O O Hf Hf Hf Hf O O Hf O O O Hf Hf O O O Hf O O O Hf Hf Hf O Hf O O O Hf Hf O O Hf O O O O O Hf O Ba O O O O Ba Ba Ba O O O Ba Ba Ba O O Ba Ba Ba O Ba O Ba", "tags": "010010110101110000001111100001100101110110010101000011100010001111111111211221122212122212112112111122211112121122222122212122222121121112112111111111111111111111111111", "positions_angstrom": [[6.141, 8.973, 7.709], [0.017, 5.816, 11.456], [9.391, 1.949, 9.469], [10.166, 5.298, 6.663], [0.822, 7.695, 10.221], [6.963, 2.756, 8.821], [8.302, 3.342, 9.824], [6.555, 10.448, 16.756], [1.742, 6.793, 5.891], [3.753, 8.685, 10.893], [8.683, 5.002, 7.269], [8.859, 0.256, 11.483], [9.957, 4.523, 12.279], [0.094, 7.733, 17.877], [5.403, 3.307, 6.863], [3.148, 7.397, 8.067], [1.824, 9.548, 8.392], [3.17, 6.574, 6.663], [3.683, 3.306, 8.841], [4.172, 9.455, 9.458], [5.72, 6.744, 13.53], [2.384, 2.062, 13.975], [0.685, 9.287, 18.286], [3.208, 3.857, 10.365], [3.199, 7.186, 10.775], [0.199, 6.823, 6.413], [8.494, 9.266, 6.985], [4.538, 7.1, 5.934], [6.724, 8.22, 5.414], [2.724, 2.652, 11.353], [1.66, 7.179, 12.694], [7.877, 6.436, 7.048], [0.592, 8.653, 8.979], [2.099, 5.039, 10.412], [10.077, 9.801, 9.462], [9.039, 0.463, 9.9], [1.698, 8.813, 12.978], [3.191, 2.639, 15.391], [7.638, 0.006, 9.223], [6.168, 7.574, 12.25], [3.09, 1.424, 16.472], [3.407, 5.007, 6.914], [8.854, 4.558, 8.842], [2.49, 9.075, 14.343], [5.357, 8.448, 6.352], [9.069, 4.874, 13.56], [4.016, 9.436, 6.694], [4.548, 4.437, 11.103], [8.147, 7.855, 6.203], [7.968, 3.675, 6.583], [6.979, 1.038, 6.876], [7.304, 10.127, 7.696], [1.651, 2.483, 12.586], [5.775, 5.155, 10.324], [9.195, 1.078, 13.916], [4.506, 4.257, 7.83], [0.11, 7.644, 7.815], [5.345, 5.358, 8.743], [6.047, 6.664, 10.848], [3.329, 9.028, 8.142], [9.567, 7.525, 5.435], [6.842, 2.643, 7.211], [9.22, 3.492, 11.273], [5.064, 8.787, 11.867], [2.596, 9.52, 11.743], [9.936, 0.429, 12.677], [7.118, 4.343, 10.653], [5.418, 10.141, 17.904], [7.636, 8.132, 12.322], [1.602, 6.506, 11.097], [0.189, 9.477, 13.034], [0.683, 1.307, 12.107], [10.342, 3.576, 26.585], [3.359, 9.058, 21.247], [10.199, 7.762, 22.093], [10.34, 10.266, 25.059], [5.091, 9.148, 24.772], [4.722, 7.789, 20.572], [5.134, 6.692, 22.358], [5.09, 6.426, 24.573], [5.091, 3.896, 24.763], [6.839, 3.577, 26.582], [5.391, 2.765, 21.401], [8.59, 9.151, 24.766], [4.996, 1.112, 22.41], [6.84, 5.015, 25.053], [10.343, 6.382, 26.524], [10.338, 1.133, 26.536], [0.327, 2.313, 21.635], [1.59, 9.146, 24.768], [10.302, 5.276, 22.92], [3.334, 5.277, 22.914], [1.59, 7.674, 26.156], [3.342, 10.368, 22.944], [3.473, 3.933, 21.333], [8.592, 3.901, 24.77], [1.554, 4.981, 21.054], [1.83, 7.781, 20.7], [2.48, 3.987, 15.935], [8.539, 6.647, 22.514], [5.098, 1.175, 24.575], [8.591, 6.429, 24.57], [3.338, 8.822, 26.587], [6.878, 0.341, 22.792], [3.352, 7.748, 22.77], [1.7, 10.393, 20.786], [6.872, 4.135, 21.017], [1.591, 2.427, 26.161], [8.406, 3.019, 17.732], [5.09, 7.675, 26.159], [8.51, 5.44, 20.901], [6.908, 7.732, 22.211], [10.343, 5.013, 25.053], [3.341, 6.38, 26.528], [1.595, 6.423, 24.57], [10.339, 8.824, 26.583], [3.34, 10.26, 25.058], [0.1, 8.977, 20.416], [6.84, 6.383, 26.527], [6.841, 8.824, 26.585], [8.592, 1.181, 24.575], [1.582, 1.056, 22.47], [1.592, 3.894, 24.766], [9.046, 10.321, 20.695], [3.342, 3.574, 26.583], [3.342, 5.012, 25.054], [8.59, 7.679, 26.155], [5.092, 2.429, 26.157], [3.343, 1.132, 26.528], [8.73, 1.003, 22.292], [1.587, 1.174, 24.578], [9.919, 2.031, 16.957], [9.67, 7.615, 19.26], [6.841, 10.266, 25.06], [10.142, 4.106, 21.027], [10.378, 0.023, 22.996], [6.796, 5.232, 22.919], [8.591, 2.428, 26.162], [4.739, 0.058, 20.765], [3.153, 2.344, 22.475], [6.845, 1.134, 26.535], [6.948, 3.547, 19.146], [8.343, 2.877, 21.7], [1.568, 6.544, 22.388], [9.751, 7.574, 16.513], [4.446, 0.358, 13.49], [4.683, 2.904, 14.796], [4.601, 6.894, 16.469], [5.921, 10.149, 15.302], [5.062, 5.24, 20.884], [1.265, 1.796, 18.528], [3.52, 5.886, 18.487], [8.611, 7.154, 10.306], [7.077, 1.534, 16.962], [7.762, 9.434, 17.097], [8.159, 4.38, 16.407], [6.917, 8.944, 19.701], [4.958, 1.986, 18.576], [7.115, 7.171, 15.7], [9.875, 3.637, 19.145], [3.098, 3.416, 19.5], [3.632, 5.838, 14.374], [3.343, 9.098, 16.735], [0.088, 5.079, 15.742], [1.37, 6.761, 17.701], [9.908, 10.205, 15.899], [0.862, 3.858, 12.901], [7.394, 2.999, 14.27]]}, "structure_after_r2SCAN": {"cell_angstrom": [10.5, 10.5, 32.0], "elements": "O O O O O O Si Si O Si Si O Si Si O O O Si O O O O O Si O Si O O O O O O Si O O Si Si Si O Si O O O O Si O O O Si O O Si Si Si O Si O O O Si O Si O O O Si O O O Si O O O Hf O Hf O O Hf O O O O O Hf Hf O O O O O O Hf O Hf O O O O Hf O O O O O O Hf Hf Hf Hf O O Hf O O O Hf Hf O O O Hf O O O Hf Hf Hf O Hf O O O Hf Hf O O Hf O O O O O Hf O Ba O O O O Ba Ba Ba O O O Ba Ba Ba O O Ba Ba Ba O Ba O Ba", "tags": "010010110101110000001111100001100101110110010101000011100010001111111111211221122212122212112112111122211112121122222122212122222121121112112111111111111111111111111111", "positions_angstrom": [[6.141, 8.973, 7.709], [0.066, 5.797, 11.453], [9.391, 1.949, 9.469], [10.166, 5.298, 6.663], [0.845, 7.693, 10.216], [6.963, 2.756, 8.821], [8.312, 3.341, 9.825], [6.761, 10.232, 16.612], [1.742, 6.793, 5.891], [3.783, 8.668, 10.88], [8.683, 5.002, 7.269], [8.863, 0.237, 11.478], [9.997, 4.513, 12.281], [0.313, 7.518, 17.707], [5.403, 3.307, 6.863], [3.148, 7.397, 8.067], [1.824, 9.548, 8.392], [3.17, 6.574, 6.663], [3.683, 3.306, 8.841], [4.172, 9.455, 9.458], [5.633, 6.574, 13.42], [2.45, 2.037, 13.961], [0.876, 9.057, 18.162], [3.22, 3.851, 10.358], [3.227, 7.176, 10.738], [0.199, 6.823, 6.413], [8.494, 9.266, 6.985], [4.538, 7.1, 5.934], [6.724, 8.22, 5.414], [2.745, 2.646, 11.346], [1.716, 7.157, 12.673], [7.877, 6.436, 7.048], [0.592, 8.653, 8.979], [2.12, 5.037, 10.388], [10.077, 9.801, 9.462], [9.041, 0.462, 9.896], [1.749, 8.782, 12.969], [3.317, 2.51, 15.382], [7.638, 0.006, 9.223], [6.15, 7.491, 12.239], [3.221, 1.242, 16.397], [3.407, 5.007, 6.914], [8.854, 4.558, 8.842], [2.498, 9.047, 14.353], [5.357, 8.448, 6.352], [9.11, 4.878, 13.558], [4.016, 9.436, 6.694], [4.558, 4.434, 11.095], [8.147, 7.855, 6.203], [7.968, 3.675, 6.583], [6.979, 1.038, 6.876], [7.304, 10.127, 7.696], [1.692, 2.45, 12.585], [5.794, 5.138, 10.317], [9.249, 0.991, 13.915], [4.506, 4.257, 7.83], [0.11, 7.644, 7.815], [5.345, 5.358, 8.743], [6.11, 6.652, 10.797], [3.329, 9.028, 8.142], [9.567, 7.525, 5.435], [6.842, 2.643, 7.211], [9.243, 3.496, 11.272], [5.104, 8.739, 11.842], [2.649, 9.502, 11.751], [9.975, 0.386, 12.651], [7.113, 4.294, 10.66], [5.665, 9.922, 17.8], [7.621, 8.019, 12.47], [1.642, 6.499, 11.08], [0.229, 9.426, 12.964], [0.711, 1.285, 12.094], [10.472, 3.273, 26.465], [3.497, 8.737, 21.124], [10.32, 7.45, 21.955], [10.47, 9.963, 24.94], [5.221, 8.845, 24.652], [4.86, 7.476, 20.439], [5.275, 6.383, 22.229], [5.22, 6.123, 24.453], [5.221, 3.593, 24.643], [6.969, 3.274, 26.462], [5.538, 2.454, 21.3], [8.72, 8.848, 24.647], [5.128, 0.786, 22.275], [6.971, 4.712, 24.933], [10.473, 6.079, 26.405], [10.468, 0.83, 26.416], [0.451, 1.978, 21.513], [1.72, 8.843, 24.648], [10.43, 4.973, 22.809], [3.471, 4.964, 22.801], [1.72, 7.371, 26.036], [3.475, 10.042, 22.822], [3.628, 3.615, 21.228], [8.722, 3.598, 24.651], [1.693, 4.66, 20.96], [1.962, 7.467, 20.594], [2.681, 3.855, 16.006], [8.667, 6.342, 22.397], [5.228, 0.872, 24.456], [8.721, 6.125, 24.45], [3.468, 8.519, 26.467], [7.012, 0.028, 22.677], [3.5, 7.434, 22.652], [1.831, 10.076, 20.669], [7.016, 3.826, 20.912], [1.721, 2.124, 26.041], [8.564, 2.796, 17.623], [5.22, 7.372, 26.039], [8.648, 5.136, 20.794], [7.042, 7.427, 22.082], [10.473, 4.71, 24.933], [3.471, 6.076, 26.409], [1.725, 6.12, 24.451], [10.469, 8.52, 26.464], [3.471, 9.957, 24.938], [0.244, 8.671, 20.296], [6.97, 6.08, 26.408], [6.971, 8.521, 26.465], [8.722, 0.878, 24.456], [1.714, 0.733, 22.35], [1.723, 3.591, 24.647], [9.166, 10.003, 20.566], [3.472, 3.27, 26.464], [3.472, 4.709, 24.934], [8.72, 7.375, 26.035], [5.222, 2.126, 26.038], [3.473, 0.828, 26.408], [8.864, 0.677, 22.167], [1.717, 0.871, 24.458], [10.132, 1.939, 16.794], [9.864, 7.342, 19.07], [6.971, 9.963, 24.94], [10.272, 3.788, 20.949], [10.509, -0.299, 22.878], [6.929, 4.933, 22.804], [8.721, 2.125, 26.042], [4.855, -0.244, 20.627], [3.288, 2.014, 22.344], [6.975, 0.831, 26.416], [7.085, 3.297, 19.031], [8.477, 2.562, 21.595], [1.705, 6.226, 22.264], [9.994, 7.388, 16.328], [4.556, 0.314, 13.472], [4.805, 2.743, 14.769], [4.808, 6.738, 16.405], [6.043, 9.964, 15.194], [5.204, 4.928, 20.762], [1.387, 1.525, 18.474], [3.706, 5.56, 18.328], [8.668, 7.173, 10.407], [7.281, 1.315, 16.821], [7.975, 9.214, 16.892], [8.276, 4.19, 16.353], [7.078, 8.581, 19.502], [5.126, 1.75, 18.433], [7.362, 7.04, 15.384], [10.006, 3.356, 19.073], [3.232, 3.091, 19.408], [3.602, 5.791, 14.41], [3.554, 8.904, 16.703], [0.214, 4.811, 15.73], [1.595, 6.55, 17.536], [10.157, 10.053, 15.796], [0.892, 3.823, 12.909], [7.461, 2.902, 14.219]]}, "run_times": ["melt and quench of 2 cells with the learned potential PET-MAD, 64 runs (168 atoms): 2,013 to 5,289 s each on 4 vCPUs (AMD EPYC, Intel Xeon).", "r²SCAN relaxation, 127 runs (168 atoms): 137 to 1,746 s each on 16 vCPUs (AMD EPYC, Intel Xeon).", "HSE06 single point, 4 runs (168 atoms): 495 to 1,125 s each on 16 vCPUs (AMD EPYC, Intel Xeon).", "r²SCAN relaxation (168 atoms): 643 s on 16 vCPUs (AMD EPYC)."]}